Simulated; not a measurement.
{"formula": "Ca2Pd2Ge3", "space_group": "Cmcm", "property": "orbital make-up of the electronic states", "method": {"name": "r²SCAN, with Löwdin's projections of the states", "program": "our DFT code", "known_error": "In our tests on 61 crystals, our DFT code and VASP agreed within 0.05 eV on a centre and 1 point on a share nine times in ten, but another choice of orbitals often changes a share by 10 to 60% of itself, and typically moves a centre by 0.1 eV, or by 0.3 for an early metal's d and 0.7 for a metal's p."}, "notes": ["Our DFT code projects the states on free atoms' orbitals, made orthogonal by Löwdin's method, and our own script averages over energy, so counts and shares are approximate.", "A shell's centre is the mean energy of the middle 80% of its filled states, over all its element's atoms, and its marks are the means around their 10% and 90% points. Its count includes its share of the bonds, so a formally empty shell has one too.", "Energies are from the Fermi level, and states are counted down to −12 eV, or −17 for Ge 4s and Ge 4p. A shell may have gaps between its marks, so its centre is a mean and needn't be a level. Weight in a distant band can pull a mark far out, and the centre too.", "Densities of states are of both spins, and are converged to about 5%, except beside narrow peaks and in dips. Those at the Fermi level are averaged over about 0.1 eV, so beside a steep edge they take in its tail.", "The rest of the states lies in shells that aren't named, such as most elements' outer s, or in no orbital, as between the atoms. Most metals' empty p shells aren't projected on, so their neighbours' counts and shares take in part of that weight.", "The empty d shell of Ca is projected on for the shares, and not for the counts.", "The d shell of Ca is wide enough to take in part of the neighbours' states, so its weight at the Fermi level can be too high."], "structure": {"cell": {"a": 4.255, "b": 18.079, "c": 7.143}, "sites": [["Ca", "4c", 0, 0.0596, 0.25], ["Ca", "4c", 0, 0.8433, 0.25], ["Pd", "8f", 0, 0.3065, 0.5502], ["Ge", "4c", 0, 0.2269, 0.25], ["Ge", "8f", 0, 0.4393, 0.0742]], "relaxed_in": "r²SCAN", "starting_structure": "a calculated one from the Alexandria database"}, "values": {"filled_shells": {"Pd 4d": {"electrons_per_atom": 9.4, "centre_eV": -3.24, "lower_mark_eV": -4.7, "upper_mark_eV": -1.8}, "Ge 4s": {"electrons_per_atom": 1.5, "centre_eV": -8.7, "lower_mark_eV": -10.9, "upper_mark_eV": -3.2}, "Ge 4p": {"electrons_per_atom": 3.2, "centre_eV": -2.86, "lower_mark_eV": -6.1, "upper_mark_eV": -0.6}}, "states_at_the_fermi_level_per_eV_per_atom": 0.3, "mean_states_per_eV_per_atom_in_ranges_from_the_fermi_level": {"−1.5 to 0 eV": 0.47, "−0.3 to 0 eV": 0.37, "0 to 0.3 eV": 0.27, "0 to 1.5 eV": 0.33}, "shares_at_the_fermi_level_percent": {"Ge 4p": 49, "Ca 3d": 23, "Pd 4d": 19, "Ge 4s": 3, "the rest": 6}, "states_at_the_fermi_level_per_eV_per_atom_of_its_element": {"Ca 3d": 0.24, "Pd 4d": 0.2, "Ge 4s": 0.021, "Ge 4p": 0.34}}, "ground_state": {"method": "r²SCAN", "program": "our DFT code", "energy_above_hull_meV_per_atom": 32, "magnetic_order": "none"}, "notes_on_the_results": {"notes": ["Within 1.5 eV of the Fermi level the density of states, per eV and atom and averaged over about 0.1 eV, is highest (0.62) at the lower end of that range. Within 1.5 eV of the Fermi level it is lowest (0.23) at the upper end of that range."]}, "run_times": {"this_property": ["Our DFT code, r²SCAN single point with density of states, 2 runs (14 atoms, 405 k-points, 2,304-point k-mesh for the density of states): 64 to 67 s each on 16 vCPUs (AMD EPYC).", "Of these, the runs added for the analysis of the shells (methods run: r²SCAN) used 18 vCPU-minutes.", "Of these, the runs added for the analysis of the Fermi level (methods run: r²SCAN) used 17 vCPU-minutes.", "A calculation may also rest on runs that weren't added for it."]}}